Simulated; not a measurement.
{"formula": "CaSO4", "space_group": "Pmn2_1", "property": "effective masses", "method": {"name": "r²SCAN without spin–orbit coupling or phonons, as the bare bands' conductivity masses, averaged over each edge's carriers at 300 K", "program": "The DFT code and BoltzTraP2 26.3.1", "known_error": "We have no test on bands as narrow as its holes', whose masses depend strongly on the functional, and whose real carriers often hop as small polarons, while in our tests the electrons' masses of 12 semiconductors were 8% off HSE06's."}, "notes": ["A carrier's mass is the harmonic mean over directions.", "The distance to the next band is the least at one k-point, among the states within 0.1 eV of the edge.", "Coordinates of k are in the reciprocal axes of the conventional cell.", "The remaining notes are on the crystal's structure and ground state.", "The gap in r²SCAN is typically 20 to 30% too narrow, by our tests."], "values": {"electron_mass_mₑ": 0.52, "electron_masses_by_direction_mₑ": {"along c": 0.5, "along b": 0.51, "along a": 0.54}, "electron_density_of_states_mass_mₑ": 0.51, "effective_density_of_conduction_states_at_300_K_per_cm3": 9.2e+18, "conduction_bottom_at": "Γ", "distance_to_the_next_conduction_band_eV": 1.03, "hole_mass_mₑ": 3.5, "hole_masses_by_direction_mₑ": {"along b": 1.6, "along a": 6.9, "along c": 12}, "hole_density_of_states_mass_mₑ": 4.7, "effective_density_of_valence_states_at_300_K_per_cm3": 2.5e+20, "valence_top_at": "zone-boundary point k = (0, 0.5, 0)", "distance_to_the_next_valence_band_eV": 0.0}, "structure": {"cell": {"a": 6.894, "b": 4.741, "c": 4.696}, "sites": [["Ca", "2a", 0, 0.1476, 0], ["S", "2a", 0, 0.6612, 0.5044], ["O", "2a", 0, 0.3568, 0.4405], ["O", "2a", 0, 0.6868, 0.8191], ["O", "4b", 0.1722, 0.8024, 0.3809]], "relaxed_in": "r²SCAN", "starting_structure": "a calculated one from the Open Quantum Materials Database"}, "ground_state": {"method": "r²SCAN", "program": "dft", "energy_above_hull_meV_per_atom": 31, "magnetic_order": "none"}, "notes_on_the_results": {"notes": ["The remaining notes are on the crystal's structure and ground state.", "The crystal lies 31 meV per atom above another structure of this formula, a measured one (COD 9017811) in space group Cmcm."]}, "run_times": {"this_property": ["r²SCAN single point with band energies (12 atoms, 72 k-points, bands at 72 k-points): 39 s on 4 vCPUs (Intel Xeon).", "r²SCAN single point with band energies, 4 runs (12 atoms, 72 k-points): from 6 s (bands at 320 k-points) to 27 s (bands at 252 k-points) on 16 vCPUs, summing to 59 s.", "BoltzTraP2, band interpolation and Boltzmann transport (12 atoms, 5 bands, 567 irreducible k-points): 7 s on 4 vCPUs (AMD EPYC).", "Together these used 19 vCPU-minutes."]}}